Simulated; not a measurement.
{"formula": "Ta5N6", "space_group": "P6_3/mcm", "property": "barrier to an atom's migration", "of": {"atom": "N", "mechanism": "vacancy", "path": "the easiest"}, "method": {"name": "r²SCAN in a supercell, on paths from nudged elastic bands in the learned potential PET-MAD", "program": "The DFT code, with UPET 0.3.1 and ASE 3.30 for the paths"}, "notes": ["The barrier is the least energy, above the lowest form of one isolated vacancy, at which the hops that were found join into an endless path. The energy to make the vacancy, its binding to other defects, and zero-point motion are left out.", "The supercell has 66 atoms and repeats every 9.0 Å, with the crystal's lattice held. The vacancy is neutral, since the crystal is a metal.", "The potential's own figures and the size corrections come from structures that the learned potential PET-MAD relaxed and DFT didn't. The potential was trained on r²SCAN.", "Each energy has its own size correction, for the strain between the defect and its periodic copies, which the potential finds in a cell of 198 atoms.", "The limiting hop is that of DFT's path, and needn't be the one that sets the potential's own barrier.", "The search follows a limited number of forms and hops, and can miss a lower path.", "Fixed settings of the search for hops, unless a run says otherwise: BFGS relaxes the defect's forms to 0.015 eV/Å or for 150 steps, whichever comes first. Each hop is first relaxed halfway along, in up to 5 of the roomiest ways past the atoms in between. Only hops that may bear on a barrier, and a few more, get a band, by one of those ways. Another way gets one only if its middle lies below that band's top, so a lower way can be missed. A band starts with 5 to 9 images between its ends, and has springs of 1 eV/Å² and the improved tangent. FIRE moves it to 0.3 eV/Å or for 25 steps, and then, with its top image climbing and looser limits for the others, to 0.04 eV/Å or for 80 steps. A band that passes a resting place is split there. A top image that hasn't settled is then moved on its own, by BFGS. A hop is given up if its ends relax to other places, if over 0.12 eV/Å is left on its top image, or if an atom jumps over 2.2 Å between images. In a larger cell BFGS relaxes each form and saddle to 0.01 eV/Å or for 110 steps, with a saddle kept from moving along its band. Any band still running 120 minutes into the search is stopped, and so is any relaxation at 180 minutes.", "Fixed settings of DFT's correction of a hop: it takes up to 10 quasi-Newton steps, which start from the potential's force constants and move no atom over 0.2 Å. They end once the next is predicted to change the energy by under 0.02 eV, or 0.06 after the last that is allowed, and that change is added. A saddle whose first forces reach 0.15 eV/Å (rms) is also tested by a step off it, if any step is left.", "The values leave out spin–orbit coupling."], "caution": "Some of these results are doubtful; see the notes after them.", "values": {"barrier_eV": 4.09, "path_crosses_the_crystal": "in the ab plane", "hops_calculated_in_DFT": [{"between": "two N sites", "length_Å": 3.02, "direction": "in the ac plane", "saddle_above_the_lowest_form_eV": 4.09}, {"between": "two N sites", "length_Å": 2.96, "direction": "along ⟨1 −1 0⟩", "saddle_above_the_lowest_form_eV": 4.14}, {"between": "two N sites", "length_Å": 2.68, "direction": "along c", "saddle_above_the_lowest_form_eV": 5.03}], "neighbours_of_the_moving_atom": {"at_the_limiting_saddle": "2 Ta at 1.84 Å, 2 more Ta at 2.66 Å and 4 N at 2.69 Å", "nearest_other_atom_there": "N at 3.43 Å", "nearest_Ta_there_had_they_not_moved": "1.50 Å", "nearest_Ta_when_it_is_on_its_lattice_site": "5 at 2.13 to 2.19 Å"}, "size_correction_in_the_barrier_eV": -0.1, "by_the_learned_potential_alone": {"barrier_eV": 3.7, "energies_along_the_limiting_hop_without_size_correction_eV": [0.0, 1.34, 3.04, 3.93, 2.96, 1.32, 0.02], "limiting_hop_bows_by_Å": 0.1}}, "structure": {"cell": {"a": 5.185, "c": 10.421}, "sites": [["Ta", "4d", "1/3", "2/3", 0], ["Ta", "6g", 0.3241, 0, 0.25], ["N", "12k", 0.3414, 0, 0.6214]], "relaxed_in": "r²SCAN", "starting_structure": "a measured one from the Crystallography Open Database"}, "ground_state": {"method": "r²SCAN", "program": "dft", "energy_above_hull_meV_per_atom": 18, "magnetic_order": "none"}, "notes_on_the_results": {"notes": ["The path also needs 1 other kind of hop, with a lower saddle, which this calculation left to the potential.", "On the potential's vacancy and saddle, r²SCAN found forces of 0.28 eV/Å (rms). Relaxing them in r²SCAN moved atoms by up to 0.12 Å. That took 2 steps for the vacancy and 1 step for the saddle.", "Of 9 candidate hops, the potential has a finished band for 5. With no correction for the cell's size, it has the limiting hop's top at 3.93 eV. The lowest hops that this calculation left to the potential are one of 3.09 Å, with its top at 2.86 eV; one of 3.07 Å along ⟨1 −1 0⟩, at 3.10 eV.", "Joining hops into one network in all three directions takes 5.03 eV, by a calculation that rests partly on structures which only the potential relaxed.", "The potential's own barrier is rough, as any over 3 eV is, since a potential learns few cells that are so squeezed.", "In the supercell the potential has 3.74 eV for the saddle that limits its own easiest path, and on the same structures, with no atom moved, a second potential, PET-OMat, has 3.65 eV."]}, "run_times": {"this_property": ["The learned potential PET-MAD, relaxations and nudged elastic bands for a vacancy's hops, then single points of the smaller cell in PET-OMat (65 atoms, at least 5 paths, minima and saddles relaxed again with 197 atoms): 4.5 min on 16 vCPUs (Intel Xeon).", "The learned potential PET-MAD, finite-difference Hessian to precondition DFT's steps, 4 runs (65 atoms): 35 to 79 s each on 4 vCPUs, summing to 4.0 min.", "r²SCAN single point, 13 runs (65 atoms, 100 k-points): 81 s to 3.1 min each on 16 vCPUs (AMD EPYC), summing to 28 min.", "Together these used 8.9 vCPU-hours."]}}